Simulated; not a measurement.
{"formula": "WB4", "space_group": "P6_3/mmc", "property": "the elastic constants, and the bulk, shear and Young's moduli", "method": {"name": "small strains, starting from the crystal as relaxed in rVV10", "program": "VASP 6.6.1", "run_in": "rVV10", "as_run": ["VASP strained the relaxed crystal, in rVV10."], "in_general": "The cell is strained slightly along each independent direction, its atoms are relaxed, and the elastic constants are read from the stresses, in the ground state's own method and magnetic order. The moduli are Hill's means for a dense polycrystal at 0 K. They say how a perfect crystal gives at first, and nothing of when it yields or breaks. Our DFT code, VASP or ABINIT gives the forces and stresses, and our own scripts fit the constants to them. Outside our DFT code they also relax the atoms, and they correct VASP's stress for its cutoff.", "caveats": ["Two compounds called WB₄ have this group. This is the stoichiometric one, made under high pressure, and a model of the usual one, which is about WB₄.₂, is calculated apart."]}, "notes": ["VASP strained the relaxed crystal, in rVV10."], "structure": {"cell": {"a": 2.966, "c": 11.037}, "sites": [["W", "2c", "1/3", "2/3", 0.25], ["B", "4f", "1/3", "2/3", 0.046], ["B", "4f", "1/3", "2/3", 0.6101]], "relaxed_in": "rVV10", "starting_structure": "a calculated one from the Open Quantum Materials Database"}, "values": {"bulk_modulus_in_GPa": 290, "shear_modulus_in_GPa": 205, "Young's_modulus_in_GPa": 497}, "notes_on_the_results": {"notes": ["Elastic constants in GPa (atoms relaxed under strains of about 2%, x along a and y in the plane of a and b): C₁₁ = 553, C₁₂ = 112, C₁₃ = 97.5, C₃₃ = 957, C₄₄ = 142.", "A polycrystal, by Hill's mean: bulk modulus 290 GPa, shear modulus 205 GPa, Young's modulus 497 GPa, Poisson's ratio 0.21."]}, "run_times": {"this_calculation": ["The learned potential PET-OMat, finite-difference Hessian to precondition DFT's relaxation, 4 runs (10 atoms): 9 to 11 s each on 4 vCPUs (AMD EPYC), summing to 42 s.", "VASP, rVV10 relaxation in a fixed cell for the elastic constants, 4 runs (10 atoms, 2,166 k-points): from 3.0 min (3 steps) to 16 min (5 steps) on 16 vCPUs (AMD EPYC), summing to 38 min.", "Together these used 10 vCPU-hours."]}}